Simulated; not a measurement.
{"formula": "K3AgS2", "space_group": "R-3c", "property": "spin–orbit splittings at the band edges", "method": {"name": "r²SCAN with spin–orbit coupling", "program": "dft", "known_error": "In our tests on 11 semiconductors with no atom heavier than tellurium, r²SCAN's split-off energies were typically 5% under the measured ones (in Carrier and Wei, arXiv:cond-mat/0403409), while its gaps are usually too narrow, and its spin splittings have had only one test against measurement (Sakano et al., arXiv:1205.3005)."}, "notes": ["The bands, and so the gap, were made self-consistent with spin–orbit coupling, with no atom moved.", "The crystal has an inversion, which with time reversal keeps every level twofold, so no band's spins are split.", "Coordinates of k are in the reciprocal axes of the conventional cell.", "The remaining notes are on the crystal's structure and ground state.", "r²SCAN+rVV10 puts Cu's and Ag's filled d levels too high, so such a compound's gap is typically 0.6 to 1.1 eV too narrow, and can close."], "values": {"r²SCAN_gap_without_the_coupling_eV": 2.78, "r²SCAN_gap_with_the_coupling_eV": 2.77, "valence_top_at": "zone-boundary point k = (0, 0.5, 1)", "conduction_bottom_at": "Γ", "valence_spin_splitting_meV": 0, "valence_spin_splitting_coefficient_α_eV_Å": 0, "conduction_spin_splitting_meV": 0, "conduction_spin_splitting_coefficient_α_eV_Å": 0}, "structure": {"cell": {"a": 8.486, "c": 17.916}, "sites": [["K", "18e", 0.2776, 0, 0.25], ["Ag", "6b", 0, 0, 0], ["S", "12c", 0, 0, 0.1304]], "relaxed_in": "r²SCAN+rVV10", "starting_structure": "a calculated one, made by putting other elements into a structure from the Materials Project or the Crystallography Open Database and relaxing it with the learned potential PET-OMat"}, "ground_state": {"method": "r²SCAN+rVV10", "program": "dft", "energy_above_hull_meV_per_atom": 0, "magnetic_order": "none"}, "notes_on_the_results": {"notes": ["Without the coupling, the valence edge at the zone-boundary point k = (0, 0.5, 1) has three levels within 106 meV. With it, the second pair of levels there lies 64 meV lower than the first, and the third 129 meV lower. The closest fit to one threefold level has a split-off energy of 60 meV. That doesn't count as a value, since without the coupling another level lies only 128 meV beyond them, and may be among those pairs.", "Without the coupling, the conduction edge isn't a threefold level that lies clear of the other bands, so it gets no split-off energy."]}, "run_times": {"this_property": ["r²SCAN single point, 2 runs (12 atoms): 9 s (3×3×3 k-mesh) and 13 s (5×5×5 k-mesh) on 4 vCPUs (Intel Xeon).", "r²SCAN single point with band energies, 2 runs (12 atoms, 3×3×3 k-mesh): 11 s (bands at 19 k-points) and 34 s (bands at 43 k-points) on 4 vCPUs (Intel Xeon).", "r²SCAN+SOC single point with band energies (12 atoms, 3×3×3 k-mesh, with a search for the band edges over many further k-points): 15 s on 16 vCPUs (Intel Xeon).", "Together these used 8.5 vCPU-minutes."]}}